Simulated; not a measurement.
{"conductor": "NbAs (TaAs type)", "space_group": "I4_1md (109)", "shape": "a free-standing (001) film whose faces are the two unlike sides of one cut, with the upper ending in Nb", "atoms_in_the_bare_cut's_repeat": "Nb2As2", "cover_on_the_upper_face": "Cl", "nominal_thickness_nm_at_r²SCAN's_lattice": 0.59, "series": ["The (001) films of NbAs (TaAs type) whose faces are the two unlike sides of one cut, with the upper ending in Nb, with Cl on the upper face", "Covers on the 0.59 nm (001) film of NbAs (TaAs type) whose faces are the two unlike sides of one cut, with the upper ending in Nb"], "about": "The ballistic conductance counts the channels that are open along the current, with the atoms at rest. It's the most that this perfect periodic structure could pass, with ideal contacts, and isn't a resistivity: a real line conducts far less once it's longer than a mean free path, and roughness can scatter its surface's states most.", "method": "Plane-wave PAW DFT in VASP, in r²SCAN, PBEsol, RPBE and PBEsol+SOC, at 450 eV, with the datasets Cl, As and Nb_pv, about 13 Å of vacuum and no dipole correction. The structure is r²SCAN's, and in PBEsol and RPBE it's scaled evenly to that method's own bulk volume, without being relaxed again. PBEsol+SOC adds spin–orbit coupling to PBEsol's converged potential, without further self-consistency. The self-consistent run, which gives the work function, has a Gaussian smearing of 0.06 eV, and k-points that span 60 Å or more. In its fixed potential we took the bands and their slopes at 790 k-points in r²SCAN, on a mesh that is 2 times as fine near the Fermi level. Our own script then continued each level linearly across its cell of that mesh, found the chemical potential at 300 K, and averaged the number of open channels over the electrons' energies. The bulk's values are calculated likewise, along the same direction, with our tests' finer mesh and shorter step, which may still leave them a few per cent too high. The nominal thickness is that of a layer that holds the conductor's atoms at the bulk's mean volume for an atom. The adsorption energy is over the bare film and half of a molecule of Cl2, at 0 K and with no zero-point energy, so a negative one binds. 1 fΩ m² is 10⁻¹⁵ Ω m², and one quantum is 77.5 µS.", "structure_found_by": "It's a flat cut through the crystal. It keeps r²SCAN's bulk lattice along its plane, in the shortest repeat. PBEsol relaxed all its atoms, both as cut and from a shaken start with no symmetry. The shaken one ended no lower, to within 4 meV, so r²SCAN then relaxed the other. Longer repeats and other packings weren't searched, so it needn't be the lowest form, and a real film might reconstruct or break up. One Cl atom in each repeat was then set on the upper face at 6 places in turn, and the whole film was shaken and relaxed in PBEsol. Those ended up to 0.53 eV apart, and r²SCAN relaxed the lowest, in any symmetry that it nearly had and that cost it no energy. It did the same for the next that was over 0.02 eV higher, and this is the lower of the two. Other coverages, other orders and starts beneath the face weren't tried. The cover has one atom in each repeat of the bare film, or 8.3 per nm². It's perfectly ordered, so it changes the bands but scatters nothing. Its atoms lie 3.5 Å apart, in rows that are 3.5 Å apart and run at 0° to [010] and 90° to [100]. r²SCAN's relaxation has 0.1 eV of smearing, and k-points that span 40 Å or more. With those it also tried a start with parallel moments and one with mixed signs. No moment of 0.1 μB stayed that lowers the cell by 3 meV, so the final runs start with no spin. The bare film, with which it's compared, is magnetic.", "tests": "Our sums gave free electrons' exact conductance within 1% in one, two and three dimensions, but they can miscount at a node or a small gap, usually upwards, unless the mesh there is very fine. Several metals' bulk conductances are within about 1% of those that a second code, our DFT code, gave by another method, and CoSi's and CuAl2's within 3%. A finer mesh moved most tested bulks' by at most about 1%. In seven films, of Cu, Ru, Mo, NiAl, MoP, CoSi and NbAs, a cutoff of 600 eV, 5 Å more vacuum, denser k-points or a finer mesh for the bands moved r²SCAN's conductance by at most 1.1%, its excess energy by 0.4% and its work function by 0.03 eV (0.7%). ", "lab_check": "The conductance hasn't been checked against measurements. The work functions missed our check, on 24 clean faces of ten elements, in films of 1.5 nm or more, against Derry, Kern and Worth's recommended values (as arXiv:1902.07811 quotes them). On average r²SCAN's were 0.28 eV (5.9%) off, PBEsol's 0.20 eV (4.2%) and RPBE's 0.41 eV (8.7%), mostly too low, where our mark was 5%. Their changes between faces were 38 to 43% off, against a mark of 35%, though about 89% had the right sign.", "doubts": ["Some of these results are doubtful; see the notes after them."], "results": {"r²SCAN": {"ballistic_conductance_along": {"[010]": {"in_quanta_of_2e2_over_h_per_nm_of_width": 2.17, "per_area_of_the_cross_section_per_fOhm_m2": 0.285, "the_bulk's_per_fOhm_m2": 0.0468, "over_the_bulk's": 6.09, "over_the_bare_film's": 0.794, "quanta_with_the_chemical_potential_shifted_by_eV": {"-0.2": 3.19, "-0.1": 2.55, "+0.1": 1.98, "+0.2": 1.95}, "conductivity_over_the_bulk's_if_all_states_had_one_lifetime": 2.86}, "[100]": {"in_quanta_of_2e2_over_h_per_nm_of_width": 5.3, "per_area_of_the_cross_section_per_fOhm_m2": 0.698, "the_bulk's_per_fOhm_m2": 0.0468, "over_the_bulk's": 14.9, "over_the_bare_film's": 2.3, "quanta_with_the_chemical_potential_shifted_by_eV": {"-0.2": 6.11, "-0.1": 5.82, "+0.1": 5.48, "+0.2": 4.42}, "conductivity_over_the_bulk's_if_all_states_had_one_lifetime": 11.6}}, "density_of_states_at_the_chemical_potential_per_eV_and_atom_of_the_conductor": 0.626, "the_bulk's_density_of_states": 0.0445, "mean_of_the_two_faces'_work_functions_eV": 5.32, "adsorption_energy_eV_per_atom": -3.35}, "PBEsol": {"lengths_scaled_by": 0.9915, "ballistic_conductance_along": {"[010]": {"in_quanta_of_2e2_over_h_per_nm_of_width": 2.06, "per_area_of_the_cross_section_per_fOhm_m2": 0.274, "the_bulk's_per_fOhm_m2": 0.0501, "over_the_bulk's": 5.47, "over_the_bare_film's": 0.437, "quanta_with_the_chemical_potential_shifted_by_eV": {"-0.2": 3.14, "-0.1": 2.39, "+0.1": 2.31, "+0.2": 2.24}}, "[100]": {"in_quanta_of_2e2_over_h_per_nm_of_width": 5.41, "per_area_of_the_cross_section_per_fOhm_m2": 0.718, "the_bulk's_per_fOhm_m2": 0.0501, "over_the_bulk's": 14.3, "over_the_bare_film's": 1.36, "quanta_with_the_chemical_potential_shifted_by_eV": {"-0.2": 6.1, "-0.1": 6.14, "+0.1": 5.36, "+0.2": 3.89}, "conductivity_over_the_bulk's_if_all_states_had_one_lifetime": 10.2}}, "density_of_states_at_the_chemical_potential_per_eV_and_atom_of_the_conductor": 0.704, "the_bulk's_density_of_states": 0.0483, "mean_of_the_two_faces'_work_functions_eV": 5.16, "adsorption_energy_eV_per_atom": -3.35}, "RPBE": {"lengths_scaled_by": 1.0074, "ballistic_conductance_along": {"[010]": {"in_quanta_of_2e2_over_h_per_nm_of_width": 1.95, "per_area_of_the_cross_section_per_fOhm_m2": 0.254, "the_bulk's_per_fOhm_m2": 0.0495, "over_the_bulk's": 5.13, "over_the_bare_film's": 0.546, "quanta_with_the_chemical_potential_shifted_by_eV": {"-0.2": 3.15, "-0.1": 2.42, "+0.1": 2.03, "+0.2": 1.95}}, "[100]": {"in_quanta_of_2e2_over_h_per_nm_of_width": 5.13, "per_area_of_the_cross_section_per_fOhm_m2": 0.67, "the_bulk's_per_fOhm_m2": 0.0495, "over_the_bulk's": 13.5, "over_the_bare_film's": 1.86, "quanta_with_the_chemical_potential_shifted_by_eV": {"-0.2": 5.91, "-0.1": 5.94, "+0.1": 5.14, "+0.2": 3.51}, "conductivity_over_the_bulk's_if_all_states_had_one_lifetime": 10.3}}, "density_of_states_at_the_chemical_potential_per_eV_and_atom_of_the_conductor": 0.693, "the_bulk's_density_of_states": 0.0529, "mean_of_the_two_faces'_work_functions_eV": 5.08, "adsorption_energy_eV_per_atom": -2.87}, "PBEsol+SOC": {"lengths_scaled_by": 0.9915, "ballistic_conductance_along": {"[010]": {"in_quanta_of_2e2_over_h_per_nm_of_width": 2.16, "per_area_of_the_cross_section_per_fOhm_m2": 0.287, "the_bulk's_per_fOhm_m2": 0.0419, "over_the_bulk's": 6.83, "quanta_with_the_chemical_potential_shifted_by_eV": {"-0.2": 3.15, "-0.1": 2.43, "+0.1": 2.31, "+0.2": 2.21}, "conductivity_over_the_bulk's_if_all_states_had_one_lifetime": 3.31}, "[100]": {"in_quanta_of_2e2_over_h_per_nm_of_width": 5.5, "per_area_of_the_cross_section_per_fOhm_m2": 0.73, "the_bulk's_per_fOhm_m2": 0.0419, "over_the_bulk's": 17.4, "quanta_with_the_chemical_potential_shifted_by_eV": {"-0.2": 6.02, "-0.1": 6.13, "+0.1": 5.32, "+0.2": 3.82}, "conductivity_over_the_bulk's_if_all_states_had_one_lifetime": 13.6}}, "density_of_states_at_the_chemical_potential_per_eV_and_atom_of_the_conductor": 0.722, "the_bulk's_density_of_states": 0.0473}}, "agreement_on_the_conductance_per_area": {"[010]": {"range_across_methods_as_percent_of_their_mean": 12, "it_is": "above the bulk's in every method"}, "[100]": {"range_across_methods_as_percent_of_their_mean": 9, "it_is": "above the bulk's in every method"}}, "inside_the_film": {"about": "In r²SCAN. The shares of the conductance along [010] weigh each state by its projections on the atoms' spheres, which favour d orbitals.", "layers": 4, "spacings_of_the_top_layers_in_the_bulk_and_here_A": [[0.968, 1.025], [1.978, 1.951], [0.968, 1.032]], "the_cover": {"atoms_per_nm2": 8.3, "height_over_the_conductor's_highest_atom_A": 1.86, "bonds_within_1.25_times_its_shortest_A": {"Nb": [2.55, 2.55]}, "percent_of_the_conductance": 3.3}, "percent_of_the_conductance_by_layer_from_the_top": [["Nb", 49.2], ["As", 4.6], ["Nb", 27.3], ["As", 15.6]]}, "structure_in_r²SCAN": {"repeat_A": [[3.4692, 0.0, 0.0], [0.0, 3.4692, 0.0]], "currents'_directions": {"[010]": [1.0, 0.0, 0.0], "[100]": [0.0, -1.0, 0.0]}, "atoms_A": [["As", 1.578, 0.178, 7.424], ["Nb", -0.156, 1.913, 8.456], ["As", 1.578, 1.913, 10.407], ["Nb", -0.156, 0.178, 11.432], ["Cl", 1.578, 0.178, 13.295]]}, "notes_on_the_results": {"doubts": ["Of the bare film. It has moments in r²SCAN, unlike the bulk in these runs. r²SCAN tends to overestimate a metal's moments, so they may be too large or spurious."]}, "run_times": ["r²SCAN relaxation of a bulk crystal, in VASP, 2 runs (4 atoms): 49 to 277 s each on 16 vCPUs (AMD EPYC).", "r²SCAN bands of a bulk crystal, in VASP (4 atoms): 8,225 s on 32 vCPUs (AMD EPYC).", "PBEsol relaxation of a bulk crystal, in VASP, 2 runs (4 atoms): 22 to 97 s each on 16 vCPUs (AMD EPYC, Intel Xeon).", "PBEsol bands of a bulk crystal, in VASP (4 atoms): 2,937 s on 32 vCPUs (AMD EPYC).", "RPBE relaxation of a bulk crystal, in VASP, 2 runs (4 atoms): 27 to 112 s each on 16 vCPUs (AMD EPYC, Intel Xeon).", "RPBE bands of a bulk crystal, in VASP (4 atoms): 5,113 s on 32 vCPUs (AMD EPYC).", "PBEsol bands with spin–orbit coupling of a bulk crystal, in VASP (4 atoms): 16,429 s on 32 vCPUs (AMD EPYC).", "PBEsol relaxation of a film, in VASP, 10 runs (4 to 5 atoms): 29 to 823 s each on 16 vCPUs (AMD EPYC, Intel Xeon).", "r²SCAN relaxation of a film, in VASP, 5 runs (4 to 5 atoms): 268 to 971 s each on 16 vCPUs (AMD EPYC, Intel Xeon).", "r²SCAN single point of a film, in VASP, 8 runs (4 to 5 atoms): 135 to 384 s each on 16 vCPUs (AMD EPYC).", "r²SCAN bands of a film, in VASP, 2 runs (4 to 5 atoms): 769 to 2,705 s each on 16 vCPUs (AMD EPYC).", "r²SCAN single point of a bulk crystal, in VASP (4 atoms): 92 s on 16 vCPUs (AMD EPYC).", "PBEsol bands of a film, in VASP, 2 runs (4 to 5 atoms): 439 to 640 s each on 16 vCPUs (AMD EPYC).", "PBEsol single point of a film, in VASP, 2 runs (4 atoms): 115 to 137 s each on 16 vCPUs (AMD EPYC).", "PBEsol single point of a bulk crystal, in VASP (4 atoms): 50 s on 16 vCPUs (AMD EPYC).", "RPBE bands of a film, in VASP, 2 runs (4 to 5 atoms): 612 to 1,226 s each on 16 vCPUs (AMD EPYC).", "RPBE single point of a film, in VASP, 2 runs (4 atoms): 123 to 158 s each on 16 vCPUs (AMD EPYC).", "RPBE single point of a bulk crystal, in VASP (4 atoms): 41 s on 16 vCPUs (AMD EPYC).", "r²SCAN relaxation of a molecule, in VASP, 2 runs (2 atoms): 20 to 36 s each on 16 vCPUs (Intel Xeon).", "r²SCAN single point of a molecule, in VASP (2 atoms): 18 s on 16 vCPUs (AMD EPYC).", "PBEsol relaxation of a molecule, in VASP, 2 runs (2 atoms): 10 to 11 s each on 16 vCPUs (Intel Xeon).", "PBEsol single point of a molecule, in VASP (2 atoms): 6 s on 16 vCPUs (Intel Xeon).", "RPBE relaxation of a molecule, in VASP, 2 runs (2 atoms): 8 to 14 s each on 16 vCPUs (AMD EPYC).", "RPBE single point of a molecule, in VASP (2 atoms): 9 s on 16 vCPUs (AMD EPYC).", "PBEsol bands with spin–orbit coupling of a film, in VASP (5 atoms): 2,564 s on 16 vCPUs (AMD EPYC)."]}